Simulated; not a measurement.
{"series": "Permittivity and gap: perovskite ATiO₃ with 2 Sn for Ti in 8 formula units, with its cations in a quasi-random order, stress-free", "what_changes": "A", "about": "These values are gathered from the members' own records, and the series may have further members that aren't given here. A pair of members is compared in the methods that have both. The methods disagree on it if two put it in opposite orders, each by more than any stated margin, and it's otherwise too close to tell if one is within that margin. Signs are counted likewise. A percentage is null where the mean size is within the margin. Agreement between methods doesn't show that they're right.", "quantities": [{"quantity": "1000 over the mean static permittivity"}, {"quantity": "the permittivity between fields of ±1 MV/cm along the most polarisable axis", "methods_and_checks": ["DFT in VASP at 0 K, in small ordered cells, from structures that the learned potential PET-MAD proposed. Each functional has its own relaxations. Of the checks against measurements that bear on such cells, r²SCAN+rVV10 passed none and missed 1, as the members' records say. A doped cell is one arrangement in one shape of cell, either of which can decide the sign of a change."], "agreement": {"margin": 3.3, "all methods": {"on_each_pair's_order": {"agree": 1, "disagree": 2}}}}, {"quantity": "the gap, in eV", "methods_and_checks": ["DFT in VASP at 0 K, in small ordered cells, from structures that the learned potential PET-MAD proposed. Each functional has its own relaxations, but for the hybrids and any G₀W₀, which are on the r²SCAN+rVV10 structures. Of the checks against measurements that bear on such cells, HSE06 passed 1 and missed none, as the members' records say. A doped cell is one arrangement in one shape of cell, either of which can decide the sign of a change."]}]}